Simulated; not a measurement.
{"series": "A molecule breaks one of a surface atom's bonds (the etchant: HF; the proton's relay: none; the surface: Si₀.₅Ge₀.₅(100)-(2×1), with one H on each dimer atom; the site: 6; the bond: to *Si (a back bond); the atom's bonds to the solid: 3)", "what_changes": "the atom's end groups", "about": "These values are gathered from the members' own records, and the series may have further members that aren't given here. A pair of members is compared in the methods that have both. The methods disagree on it if two put it in opposite orders, each by more than any stated margin, and it's otherwise too close to tell if one is within that margin. Signs are counted likewise. A percentage is null where the mean size is within the margin. Agreement between methods doesn't show that they're right.", "quantities": [{"quantity": "the barrier from the lowest earlier minimum on the surface to the saddle, in eV", "methods_and_checks": ["Plane-wave PAW DFT on slabs in VASP 6.6.1, with no zero-point terms. A learned potential proposed the structures, r²SCAN+rVV10 converged them, and any other method is a single point on those. Where 17 saddles from the same search were set against experiments, mostly for small molecules on silicon and metals, r²SCAN+rVV10's energy from the gas was off by 0.38 eV on average (70% of their mean size), and too low in 16. Against seven measured activation energies of eliminations from silanes, halodisilanes and germanes in the gas, r²SCAN+rVV10 with zero-point terms was off by 0.18 eV on average (8%), and missed our mark on the changes between like reactions (0.28 eV off, or about 100% of their mean size). On those molecules ωB97M-V (7%) and CCSD(T) (5%) met our marks. The highest step of one atom's removal didn't predict the measured activation energies of eight whole etches of Si and SiO₂, and missed our mark. Three of those, all by halogens or their atoms, had a stage for which no path to a stable product was found, and the other five were off by 0.8 eV on average (about 80%). These checks, and any counts of repeated searches, are from calculations in our DFT code, another code. The quickest 26 of 28 steps that were searched afresh in both codes had the same sort of outcome, though in one a search found only a part of the path. Their r²SCAN+rVV10 barriers and other energies differed by a mean 0.018 eV (under 2%), and by at most 0.05 eV but for two reaction energies (0.13 and 0.28 eV), whose searches probably found different products. The other 2 weren't compared. RPBE has no dispersion term, so can put a state that dispersion binds, as it does a large adsorbed molecule, far too high. The methods' agreement is therefore also counted without it. A value “on a cluster” is a hybrid's on the slab, corrected to the named method on a cluster that is cut from it, and so isn't independent of that hybrid's."], "members": [{"member": "F", "note": "Its own record lists a doubt.", "r²SCAN+rVV10": 1.53, "HSE06-D3(BJ)": 1.71, "rev-vdW-DF2": 1.46, "RPBE": 1.56, "ωB97M-V on a cluster": 1.77}, {"member": "H", "note": "Its own record lists a doubt.", "r²SCAN+rVV10": 1.59, "HSE06-D3(BJ)": 1.77, "rev-vdW-DF2": 1.48, "RPBE": 1.64, "ωB97M-V on a cluster": 1.81}], "agreement": {"margin": 0.03, "all methods but RPBE and ωB97M-V on a cluster": {"on_each_member's_sign": {"agree": 2, "disagree": 0}, "on_each_pair's_order": {"agree": 0, "disagree": 0, "too_close_to_tell": 1}}, "all methods": {"on_each_member's_sign": {"agree": 2, "disagree": 0}, "on_each_pair's_order": {"agree": 0, "disagree": 0, "too_close_to_tell": 1}}, "HSE06-D3(BJ) against r²SCAN+rVV10": {"on_each_member's_sign": {"agree": 2, "disagree": 0}, "on_each_pair's_order": {"agree": 1, "disagree": 0}, "mean_difference": 0.18, "mean_absolute_difference_as_percent_of_the_mean_size": 11.5, "mean_absolute_difference_in_changes_between_members_as_percent_of_their_mean_size": 0.0}, "rev-vdW-DF2 against r²SCAN+rVV10": {"on_each_member's_sign": {"agree": 2, "disagree": 0}, "on_each_pair's_order": {"agree": 0, "disagree": 0, "too_close_to_tell": 1}, "mean_difference": -0.09, "mean_absolute_difference_as_percent_of_the_mean_size": 5.8, "mean_absolute_difference_in_changes_between_members_as_percent_of_their_mean_size": 66.7}, "RPBE against r²SCAN+rVV10": {"on_each_member's_sign": {"agree": 2, "disagree": 0}, "on_each_pair's_order": {"agree": 1, "disagree": 0}, "mean_difference": 0.04, "mean_absolute_difference_as_percent_of_the_mean_size": 2.6, "mean_absolute_difference_in_changes_between_members_as_percent_of_their_mean_size": 33.3}, "ωB97M-V on a cluster against r²SCAN+rVV10": {"on_each_member's_sign": {"agree": 2, "disagree": 0}, "on_each_pair's_order": {"agree": 1, "disagree": 0}, "mean_difference": 0.23, "mean_absolute_difference_as_percent_of_the_mean_size": 14.7, "mean_absolute_difference_in_changes_between_members_as_percent_of_their_mean_size": 33.3}}}, {"quantity": "the largest rise on the whole way from the reactants to the products, any desorption included, in eV", "methods_and_checks": ["Plane-wave PAW DFT on slabs in VASP 6.6.1, with no zero-point terms. A learned potential proposed the structures, r²SCAN+rVV10 converged them, and any other method is a single point on those. Where 17 saddles from the same search were set against experiments, mostly for small molecules on silicon and metals, r²SCAN+rVV10's energy from the gas was off by 0.38 eV on average (70% of their mean size), and too low in 16. Against seven measured activation energies of eliminations from silanes, halodisilanes and germanes in the gas, r²SCAN+rVV10 with zero-point terms was off by 0.18 eV on average (8%), and missed our mark on the changes between like reactions (0.28 eV off, or about 100% of their mean size). On those molecules ωB97M-V (7%) and CCSD(T) (5%) met our marks. The highest step of one atom's removal didn't predict the measured activation energies of eight whole etches of Si and SiO₂, and missed our mark. Three of those, all by halogens or their atoms, had a stage for which no path to a stable product was found, and the other five were off by 0.8 eV on average (about 80%). These checks, and any counts of repeated searches, are from calculations in our DFT code, another code. The quickest 26 of 28 steps that were searched afresh in both codes had the same sort of outcome, though in one a search found only a part of the path. Their r²SCAN+rVV10 barriers and other energies differed by a mean 0.018 eV (under 2%), and by at most 0.05 eV but for two reaction energies (0.13 and 0.28 eV), whose searches probably found different products. The other 2 weren't compared. RPBE has no dispersion term, so can put a state that dispersion binds, as it does a large adsorbed molecule, far too high. The methods' agreement is therefore also counted without it. A value “on a cluster” is a hybrid's on the slab, corrected to the named method on a cluster that is cut from it, and so isn't independent of that hybrid's."], "members": [{"member": "F", "note": "Its own record lists a doubt.", "r²SCAN+rVV10": 1.53, "HSE06-D3(BJ)": 1.71, "rev-vdW-DF2": 1.46, "RPBE": 1.56, "ωB97M-V on a cluster": 1.77}, {"member": "H", "note": "Its own record lists a doubt.", "r²SCAN+rVV10": 1.59, "HSE06-D3(BJ)": 1.77, "rev-vdW-DF2": 1.48, "RPBE": 1.64, "ωB97M-V on a cluster": 1.81}], "agreement": {"margin": 0.03, "all methods but RPBE and ωB97M-V on a cluster": {"on_each_member's_sign": {"agree": 2, "disagree": 0}, "on_each_pair's_order": {"agree": 0, "disagree": 0, "too_close_to_tell": 1}}, "all methods": {"on_each_member's_sign": {"agree": 2, "disagree": 0}, "on_each_pair's_order": {"agree": 0, "disagree": 0, "too_close_to_tell": 1}}, "HSE06-D3(BJ) against r²SCAN+rVV10": {"on_each_member's_sign": {"agree": 2, "disagree": 0}, "on_each_pair's_order": {"agree": 1, "disagree": 0}, "mean_difference": 0.18, "mean_absolute_difference_as_percent_of_the_mean_size": 11.5, "mean_absolute_difference_in_changes_between_members_as_percent_of_their_mean_size": 0.0}, "rev-vdW-DF2 against r²SCAN+rVV10": {"on_each_member's_sign": {"agree": 2, "disagree": 0}, "on_each_pair's_order": {"agree": 0, "disagree": 0, "too_close_to_tell": 1}, "mean_difference": -0.09, "mean_absolute_difference_as_percent_of_the_mean_size": 5.8, "mean_absolute_difference_in_changes_between_members_as_percent_of_their_mean_size": 66.7}, "RPBE against r²SCAN+rVV10": {"on_each_member's_sign": {"agree": 2, "disagree": 0}, "on_each_pair's_order": {"agree": 1, "disagree": 0}, "mean_difference": 0.04, "mean_absolute_difference_as_percent_of_the_mean_size": 2.6, "mean_absolute_difference_in_changes_between_members_as_percent_of_their_mean_size": 33.3}, "ωB97M-V on a cluster against r²SCAN+rVV10": {"on_each_member's_sign": {"agree": 2, "disagree": 0}, "on_each_pair's_order": {"agree": 1, "disagree": 0}, "mean_difference": 0.23, "mean_absolute_difference_as_percent_of_the_mean_size": 14.7, "mean_absolute_difference_in_changes_between_members_as_percent_of_their_mean_size": 33.3}}}, {"quantity": "the saddle's energy from the gas, in eV", "methods_and_checks": ["Plane-wave PAW DFT on slabs in VASP 6.6.1, with no zero-point terms. A learned potential proposed the structures, r²SCAN+rVV10 converged them, and any other method is a single point on those. Where 17 saddles from the same search were set against experiments, mostly for small molecules on silicon and metals, r²SCAN+rVV10's energy from the gas was off by 0.38 eV on average (70% of their mean size), and too low in 16. Against seven measured activation energies of eliminations from silanes, halodisilanes and germanes in the gas, r²SCAN+rVV10 with zero-point terms was off by 0.18 eV on average (8%), and missed our mark on the changes between like reactions (0.28 eV off, or about 100% of their mean size). On those molecules ωB97M-V (7%) and CCSD(T) (5%) met our marks. The highest step of one atom's removal didn't predict the measured activation energies of eight whole etches of Si and SiO₂, and missed our mark. Three of those, all by halogens or their atoms, had a stage for which no path to a stable product was found, and the other five were off by 0.8 eV on average (about 80%). These checks, and any counts of repeated searches, are from calculations in our DFT code, another code. The quickest 26 of 28 steps that were searched afresh in both codes had the same sort of outcome, though in one a search found only a part of the path. Their r²SCAN+rVV10 barriers and other energies differed by a mean 0.018 eV (under 2%), and by at most 0.05 eV but for two reaction energies (0.13 and 0.28 eV), whose searches probably found different products. The other 2 weren't compared. RPBE has no dispersion term, so can put a state that dispersion binds, as it does a large adsorbed molecule, far too high. The methods' agreement is therefore also counted without it. A value “on a cluster” is a hybrid's on the slab, corrected to the named method on a cluster that is cut from it, and so isn't independent of that hybrid's."], "members": [{"member": "F", "note": "Its own record lists a doubt.", "r²SCAN+rVV10": 1.14, "HSE06-D3(BJ)": 1.37, "rev-vdW-DF2": 1.11, "RPBE": 1.49, "ωB97M-V on a cluster": 1.41}, {"member": "H", "note": "Its own record lists a doubt.", "r²SCAN+rVV10": 1.35, "HSE06-D3(BJ)": 1.58, "rev-vdW-DF2": 1.26, "RPBE": 1.67, "ωB97M-V on a cluster": 1.61}], "agreement": {"margin": 0.03, "all methods but RPBE and ωB97M-V on a cluster": {"on_each_member's_sign": {"agree": 2, "disagree": 0}, "on_each_pair's_order": {"agree": 1, "disagree": 0}}, "all methods": {"on_each_member's_sign": {"agree": 2, "disagree": 0}, "on_each_pair's_order": {"agree": 1, "disagree": 0}}, "HSE06-D3(BJ) against r²SCAN+rVV10": {"on_each_member's_sign": {"agree": 2, "disagree": 0}, "on_each_pair's_order": {"agree": 1, "disagree": 0}, "mean_difference": 0.23, "mean_absolute_difference_as_percent_of_the_mean_size": 18.5, "mean_absolute_difference_in_changes_between_members_as_percent_of_their_mean_size": 0.0}, "rev-vdW-DF2 against r²SCAN+rVV10": {"on_each_member's_sign": {"agree": 2, "disagree": 0}, "on_each_pair's_order": {"agree": 1, "disagree": 0}, "mean_difference": -0.06, "mean_absolute_difference_as_percent_of_the_mean_size": 4.8, "mean_absolute_difference_in_changes_between_members_as_percent_of_their_mean_size": 28.6}, "RPBE against r²SCAN+rVV10": {"on_each_member's_sign": {"agree": 2, "disagree": 0}, "on_each_pair's_order": {"agree": 1, "disagree": 0}, "mean_difference": 0.335, "mean_absolute_difference_as_percent_of_the_mean_size": 26.9, "mean_absolute_difference_in_changes_between_members_as_percent_of_their_mean_size": 14.3}, "ωB97M-V on a cluster against r²SCAN+rVV10": {"on_each_member's_sign": {"agree": 2, "disagree": 0}, "on_each_pair's_order": {"agree": 1, "disagree": 0}, "mean_difference": 0.265, "mean_absolute_difference_as_percent_of_the_mean_size": 21.3, "mean_absolute_difference_in_changes_between_members_as_percent_of_their_mean_size": 4.8}}}, {"quantity": "the adsorption energy, in eV", "methods_and_checks": ["Plane-wave PAW DFT on slabs in VASP 6.6.1, with no zero-point terms. A learned potential proposed the structures, r²SCAN+rVV10 converged them, and any other method is a single point on those. Where 17 saddles from the same search were set against experiments, mostly for small molecules on silicon and metals, r²SCAN+rVV10's energy from the gas was off by 0.38 eV on average (70% of their mean size), and too low in 16. Against seven measured activation energies of eliminations from silanes, halodisilanes and germanes in the gas, r²SCAN+rVV10 with zero-point terms was off by 0.18 eV on average (8%), and missed our mark on the changes between like reactions (0.28 eV off, or about 100% of their mean size). On those molecules ωB97M-V (7%) and CCSD(T) (5%) met our marks. The highest step of one atom's removal didn't predict the measured activation energies of eight whole etches of Si and SiO₂, and missed our mark. Three of those, all by halogens or their atoms, had a stage for which no path to a stable product was found, and the other five were off by 0.8 eV on average (about 80%). These checks, and any counts of repeated searches, are from calculations in our DFT code, another code. The quickest 26 of 28 steps that were searched afresh in both codes had the same sort of outcome, though in one a search found only a part of the path. Their r²SCAN+rVV10 barriers and other energies differed by a mean 0.018 eV (under 2%), and by at most 0.05 eV but for two reaction energies (0.13 and 0.28 eV), whose searches probably found different products. The other 2 weren't compared. RPBE has no dispersion term, so can put a state that dispersion binds, as it does a large adsorbed molecule, far too high. The methods' agreement is therefore also counted without it. A value “on a cluster” is a hybrid's on the slab, corrected to the named method on a cluster that is cut from it, and so isn't independent of that hybrid's."], "members": [{"member": "F", "note": "Its own record lists a doubt.", "r²SCAN+rVV10": -0.4, "HSE06-D3(BJ)": -0.34, "rev-vdW-DF2": -0.35, "RPBE": -0.06, "ωB97M-V on a cluster": -0.36}, {"member": "H", "note": "Its own record lists a doubt.", "r²SCAN+rVV10": -0.24, "HSE06-D3(BJ)": -0.2, "rev-vdW-DF2": -0.21, "RPBE": 0.02, "ωB97M-V on a cluster": -0.2}], "agreement": {"margin": 0.03, "all methods but RPBE and ωB97M-V on a cluster": {"on_each_member's_sign": {"agree": 2, "disagree": 0}, "on_each_pair's_order": {"agree": 1, "disagree": 0}}, "all methods": {"on_each_member's_sign": {"agree": 1, "disagree": 0, "too_close_to_tell": 1}, "on_each_pair's_order": {"agree": 1, "disagree": 0}}, "HSE06-D3(BJ) against r²SCAN+rVV10": {"on_each_member's_sign": {"agree": 2, "disagree": 0}, "on_each_pair's_order": {"agree": 1, "disagree": 0}, "mean_difference": 0.05, "mean_absolute_difference_as_percent_of_the_mean_size": 15.6, "mean_absolute_difference_in_changes_between_members_as_percent_of_their_mean_size": 12.5}, "rev-vdW-DF2 against r²SCAN+rVV10": {"on_each_member's_sign": {"agree": 2, "disagree": 0}, "on_each_pair's_order": {"agree": 1, "disagree": 0}, "mean_difference": 0.04, "mean_absolute_difference_as_percent_of_the_mean_size": 12.5, "mean_absolute_difference_in_changes_between_members_as_percent_of_their_mean_size": 12.5}, "RPBE against r²SCAN+rVV10": {"on_each_member's_sign": {"agree": 1, "disagree": 0, "too_close_to_tell": 1}, "on_each_pair's_order": {"agree": 1, "disagree": 0}, "mean_difference": 0.3, "mean_absolute_difference_as_percent_of_the_mean_size": 93.8, "mean_absolute_difference_in_changes_between_members_as_percent_of_their_mean_size": 50.0}, "ωB97M-V on a cluster against r²SCAN+rVV10": {"on_each_member's_sign": {"agree": 2, "disagree": 0}, "on_each_pair's_order": {"agree": 1, "disagree": 0}, "mean_difference": 0.04, "mean_absolute_difference_as_percent_of_the_mean_size": 12.5, "mean_absolute_difference_in_changes_between_members_as_percent_of_their_mean_size": 0.0}}}, {"quantity": "the reaction energy, in eV", "methods_and_checks": ["Plane-wave PAW DFT on slabs in VASP 6.6.1, with no zero-point terms. A learned potential proposed the structures, r²SCAN+rVV10 converged them, and any other method is a single point on those. Where 17 saddles from the same search were set against experiments, mostly for small molecules on silicon and metals, r²SCAN+rVV10's energy from the gas was off by 0.38 eV on average (70% of their mean size), and too low in 16. Against seven measured activation energies of eliminations from silanes, halodisilanes and germanes in the gas, r²SCAN+rVV10 with zero-point terms was off by 0.18 eV on average (8%), and missed our mark on the changes between like reactions (0.28 eV off, or about 100% of their mean size). On those molecules ωB97M-V (7%) and CCSD(T) (5%) met our marks. The highest step of one atom's removal didn't predict the measured activation energies of eight whole etches of Si and SiO₂, and missed our mark. Three of those, all by halogens or their atoms, had a stage for which no path to a stable product was found, and the other five were off by 0.8 eV on average (about 80%). These checks, and any counts of repeated searches, are from calculations in our DFT code, another code. The quickest 26 of 28 steps that were searched afresh in both codes had the same sort of outcome, though in one a search found only a part of the path. Their r²SCAN+rVV10 barriers and other energies differed by a mean 0.018 eV (under 2%), and by at most 0.05 eV but for two reaction energies (0.13 and 0.28 eV), whose searches probably found different products. The other 2 weren't compared. RPBE has no dispersion term, so can put a state that dispersion binds, as it does a large adsorbed molecule, far too high. The methods' agreement is therefore also counted without it. A value “on a cluster” is a hybrid's on the slab, corrected to the named method on a cluster that is cut from it, and so isn't independent of that hybrid's."], "members": [{"member": "F", "note": "Its own record lists a doubt.", "r²SCAN+rVV10": -0.98, "HSE06-D3(BJ)": -0.75, "rev-vdW-DF2": -0.84, "RPBE": -0.47, "ωB97M-V on a cluster": -0.98}, {"member": "H", "note": "Its own record lists a doubt. It's to the lowest product found. The path's own is -0.61 eV in r²SCAN+rVV10. ", "r²SCAN+rVV10": -0.73, "HSE06-D3(BJ)": -0.54, "rev-vdW-DF2": -0.65, "RPBE": -0.3}], "agreement": {"margin": 0.03, "all methods but RPBE and ωB97M-V on a cluster": {"on_each_member's_sign": {"agree": 2, "disagree": 0}, "on_each_pair's_order": {"agree": 1, "disagree": 0}}, "all methods": {"on_each_member's_sign": {"agree": 2, "disagree": 0}, "on_each_pair's_order": {"agree": 1, "disagree": 0}}, "HSE06-D3(BJ) against r²SCAN+rVV10": {"on_each_member's_sign": {"agree": 2, "disagree": 0}, "on_each_pair's_order": {"agree": 1, "disagree": 0}, "mean_difference": 0.21, "mean_absolute_difference_as_percent_of_the_mean_size": 24.6, "mean_absolute_difference_in_changes_between_members_as_percent_of_their_mean_size": 16.0}, "rev-vdW-DF2 against r²SCAN+rVV10": {"on_each_member's_sign": {"agree": 2, "disagree": 0}, "on_each_pair's_order": {"agree": 1, "disagree": 0}, "mean_difference": 0.11, "mean_absolute_difference_as_percent_of_the_mean_size": 12.9, "mean_absolute_difference_in_changes_between_members_as_percent_of_their_mean_size": 24.0}, "RPBE against r²SCAN+rVV10": {"on_each_member's_sign": {"agree": 2, "disagree": 0}, "on_each_pair's_order": {"agree": 1, "disagree": 0}, "mean_difference": 0.47, "mean_absolute_difference_as_percent_of_the_mean_size": 55.0, "mean_absolute_difference_in_changes_between_members_as_percent_of_their_mean_size": 32.0}}}]}